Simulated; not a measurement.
{"formula": "Mg3CrHf2N6", "space_group": "C2/m", "property": "magnetic ground state among collinear orders", "method": {"name": "r²SCAN", "program": "dft", "known_error": "On metals of V to Ni other than oxides and halides in our tests, it told rightly whether a magnet has a net moment or is an antiferromagnet in 82 of 96, made strong magnets' net moments 14% too large on average, and gave moments to 13 of 22 that have no magnetic order. Its competing phases and elements may have used any of our builds. Put on one zero, their energies agreed within 0.13 meV per atom in nine of ten, but about one magnetic run in fifty ended in another state."}, "notes": ["The moments are spins alone, and a site's is that within a sphere whose radius is about 0.4 of its atom's shortest bond.", "A label such as N1 counts that element's sites, in the structure's order.", "The values with spin–orbit coupling rest on a further run, with no atom moved and the spins started along c. All the others leave it out.", "The polarisation is averaged over about 0.1 eV.", "r²SCAN can give a metal moments that are too large, or that the real one lacks, and can choose the wrong order."], "caution": "Some of these results are doubtful; see the notes after them.", "structure": {"cell": {"a": 13.533, "b": 3.12, "c": 6.197, "beta": 103.72}, "sites": [["Mg", "2a", 0, 0, 0], ["Mg", "4i", 0.3376, 0, 0.6679], ["Cr", "2c", 0, 0, 0.5], ["Hf", "4i", 0.3369, 0, 0.1768], ["N", "4i", 0.1595, 0, 0.5822], ["N", "4i", 0.1676, 0, 0.0769], ["N", "4i", 0.4987, 0, 0.2715]], "relaxed_in": "r²SCAN", "starting_structure": "a calculated one from the Alexandria database"}, "values": {"magnetic_order": "ferromagnetic", "kind_of_order_is_decided_in_this_method": false, "net_moment_μB_per_formula_unit": 2.0, "magnetisation_T": 0.18, "site_moments_μB": {"Cr": 2.06, "N1": -0.05, "N2": -0.06, "N3": -0.1}, "spin_polarisation_at_fermi_level_percent": 99, "whole_band_gap_of_the_insulating_spin_eV": 1.42, "with_spin_orbit": {"sizes_of_spin_moments_μB": {"Cr": 2.06}, "net_spin_moment_μB_per_formula_unit": 2.0}, "without_it_on_the_same_k_points": {"sizes_of_spin_moments_μB": {"Cr": 2.06}, "net_spin_moment_μB_per_formula_unit": 2.0}, "list_of_orders": [{"order": "parallel spins", "energy_meV_per_magnetic_atom": 0}, {"order": "spins opposed in none of the Cr–Cr pairs at 3.12 Å, all at 6.20 Å and all at 6.94 Å", "energy_meV_per_magnetic_atom": 2.6}, {"order": "spins opposed in none of the Cr–Cr pairs at 3.12 Å, all at 6.20 Å and half at 6.94 Å", "energy_meV_per_magnetic_atom": 47}, {"order": "spins opposed in none of the Cr–Cr pairs at 3.12 Å, none at 6.20 Å and half at 6.94 Å", "energy_meV_per_magnetic_atom": 49}, {"order": "spins opposed in all of the Cr–Cr pairs at 3.12 Å, none at 6.20 Å and 3/4 at 6.94 Å", "energy_meV_per_magnetic_atom": 81}]}, "ground_state": {"method": "r²SCAN", "program": "dft", "energy_above_hull_meV_per_atom": 62}, "notes_on_the_results": {"notes": ["By their coarse meshes of k-points, the list's energies can be several meV off.", "The magnetic order is undecided, since the lowest states are too close to rank with confidence. The values are for one of them.", "This is the lowest state found from 13 collinear starts. The list's distances and energies, per Cr, are from rougher runs with fewer k-points, on the structure relaxed from parallel spins. The list leaves out further states, from +53 up.", "The ground state's Fermi level lies about 0.4 eV below a gap of about 0.9 eV, with 1 hole between them for every 12 atoms. It is a half-metal, with its gap in the minority spin.", "Without a U, r²SCAN may turn an insulating nitride with moments into a metal: in our tests HSE06 opened a gap of over 0.3 eV in 12 of 40 such metals."]}}